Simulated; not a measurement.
{"property": "capture of carriers at a defect's level", "host": "monoclinic HfO₂", "formula": "HfO2", "space_group": "P2_1/c", "defect": "Be on a site of Hf", "symbol": "Be_Hf", "level": "(0/-1)", "method": "Every value is calculated by DFT, and not measured, in our plane-wave PAW DFT code. Each is under its method's name: the screened hybrid HSE06; DD-r²SCAN, which is r²SCAN with a share of 1/ε∞ = 0.22 of unscreened exact exchange; the middle-range hybrid HISS; or plain r²SCAN, whose gap is too narrow. The cell has 144 sites, on r²SCAN's lattice, with one mean-value k-point and smooth cutoffs centred on 510 eV (HSE06 and HISS) and 540 eV (DD-r²SCAN and r²SCAN). Each charge's start came from a search of many sites, shapes and spins in r²SCAN and HSE06. HSE06 relaxed those starts. To find two states that a downhill path joins, one charge's structure is then given the other charge and relaxed. Each method relaxed both states at those spins, and followed each along the line through the minima, with closed shells kept unpolarised. Lower electronic states were searched for at both minima's structures, and not at the other points. The points take a looser SCF tolerance than the default, which moved a test's energy by under 0.2 meV. Where the carrier leaves its orbital on the defect, the difference of the two curves is extended as a straight line. Levels have Kumagai and Oba's correction (Phys. Rev. B 89, 195205), and count from that method's own band edges. The ions beyond the cell are added, as a second vibration that a point charge displaces, to the relaxation energies, Huang–Rhys factors, light, barriers and cross-sections. Cross-sections follow Alkauskas, Yan and Van de Walle (Phys. Rev. B 90, 075202), on each method's anharmonic curves. All take HSE06's electron–phonon coupling with the bands within 26 meV of the edge, uncorrected for the cell's charge, and a point charge's Sommerfeld factor at HSE06's harmonic mean mass. That analysis is by our own code. There is no spin–orbit coupling, dispersion term, vibrational entropy or narrowing of the gap by vibrations.", "lab_check": {"result": "This kind missed most of the marks that were set before it was compared with measurements. Only its levels passed. The figures are HSE06's, mostly for Si, Ge and GaN, and no gate oxide or silicon nitride was checked.", "levels": "Passed in HSE06 and DD-r²SCAN, and missed in the other two. 55 of 57 were found, and missed by 0.13 eV on average (10% of the gap), and by up to 0.67. DD-r²SCAN's missed by 0.13, HISS's by 0.18 and r²SCAN's by 0.28. Differences within a host missed by 0.14 eV, which is 90% of their mean size, though those over 0.2 eV had the right sign in 93% of pairs. The only three in oxides (Ga₂O₃ and ZnO) were all about 0.4 eV too shallow (34 to 71% of their depth). HSE06's gaps of GaN and AlN are 8% too narrow, and the other hybrids' 5 to 16% too wide. Oxides' gaps may be further off.", "relaxation_energies": "Missed. 20 were too large by 0.17 eV on average (53% of the measured mean), as an offset and not a factor, and the other hybrids' were larger still. In GaN about 0.07 eV of that comes from how the measured ones are defined. Changes within a host were good to 28%, and those over 0.1 eV had the right sign in 96% of pairs. Ten phonon energies were 37% too low, largely as they leave out the ions beyond the cell.", "light": "Missed. All 16 energies were too low, by 0.45 eV on average (17%; DD-r²SCAN's missed by 12% and HISS's by 11%) and by up to 1.3 in ZnO, though changes over 0.2 eV within a host all had the right sign. Ten widths in GaN were within 11% on average, but their order was unreliable.", "cross_sections": "Missed badly. 30 of 44 got a value. The 16 that release under three times their relaxation energy were off by a median factor of 10, and by up to 10⁵. The other 14 were off by a median factor of about 6,000, and by up to 10¹⁰ or more, nearly all too low, as were all 7 at attractive centres.", "barriers": "Missed. The cross-sections' own had a value for only 11, which missed by 0.02 eV on average, or as much as their size. Of the 16 classical barriers on the curves, 8 were under 0.1 eV, and the rest were 0.12 to 2.3 eV. So a high barrier or a small cross-section here doesn't show that the real capture is slow."}, "known_error": "A random sample, of 69 levels of 25 defects, was repeated in HSE06 in a cell about twice as large, at one k-point. In gaps over 2 eV the levels moved by 0.3% of the gap on average, the relaxation energies by 1.5% of their mean and the barriers by 5% of theirs. In narrower gaps those were 1.3%, 7% and 27%, the last mostly in a few cases. Cross-sections typically moved under twofold, but at worst by over 10⁵ (in Ge). By the later, fuller set of those repeats, about one in nine distances between the minima, and one in seven Huang–Rhys factors, moved by 10% or more. Searching 26 crossings in all coordinates changed their barriers by about 20% of their mean, and lowered 5 by over 0.1 eV. In a small cell, VASP's HSE06 repeated 172 sums of the two relaxation energies to 0.3% of their mean in the wider gaps, and to 0.5% in the narrower. In one more it ended in another electronic state, and was 55% higher. A barrier that rests on an extended curve is rough. Searching 47 defects again, with three times the random moves, found a state that was over 0.1 eV lower at 5 of their 154 stable charges (3%), all in oxides.", "definitions": "Q is the mass-weighted distance along the straight line from the higher charge's minimum (x = 0) to the lower's (x = 1). A charge's relaxation energy is its energy at the other's structure above its own minimum. Its phonon energy is from the cell's curvature along Q about that minimum, and its Huang–Rhys factor counts the phonons in its relaxation. A barrier on the curves is the least classical energy at which the two states meet, with the carrier at its band's edge. Tunnelling or a crossing off the line can make a real activation energy far lower, and a repulsive centre's field adds to it. Marcus's is (released − λ)²/4λ, for the mean relaxation energy λ, where the two are within twofold. A capture is inverted if it releases more than the final charge's relaxation energy. Light's energies are vertical ones, between the level and that band's edge. They're given where they lie in the gap and both charges keep the carrier on the defect, and don't show that it glows. A width is at half height, for a Gaussian. It takes one vibration along the line for all those in the cell, and so is narrower than they would give wherever soft and stiff ones both take part. A cross-section is for direct capture by many phonons alone, into one final structure, and is the coefficient over √(3kT/m), with the density-of-states mass. It leaves out capture through excited or hydrogen-like states, other vibrations, Auger capture and light, so a real one can be far larger. The carrier is taken to be in its band, though many oxides trap holes by themselves. A host's atom between the sites, with an empty site beside it, has sometimes just swung aside by about 1 Å, with its bonds whole. A small v is a vacancy.", "notes_with_values_in_HSE06_unless_they_name_another_method": ["In this host HSE06 traps a hole with no defect, about 0.11 eV from its band's edge. So a defect binds one only by as much as its level is deeper than that.", "Some of these results are doubtful; see the notes after them."], "band_gap_eV": {"HSE06": 5.72, "DD-r²SCAN": 6.58, "HISS": 6.58, "r²SCAN": 4.59}, "level_above_valence_band_eV": {"HSE06": 1.95, "DD-r²SCAN": 2.1, "HISS": 2.42, "r²SCAN": 0.95}, "distance_between_the_minima_u½Å": {"HSE06": 6.11, "DD-r²SCAN": 6.14, "HISS": 6.12, "r²SCAN": 5.97}, "longest_move_of_an_atom_Å": {"HSE06": 0.89, "DD-r²SCAN": 0.89, "HISS": 0.88, "r²SCAN": 0.9}, "part_of_each_relaxation_energy_from_ions_beyond_the_cell_eV": 0.28, "states": [{"charge": 0, "net_spin_μB": 0, "structure_in_HSE06": "One Be lies between the sites, with 3 O at 1.54 to 1.61 Å and 1 Hf at 2.78 Å. A 7-fold site of Hf is empty, 1.17 Å from the Be. Of the host's other atoms, these have drawn together: O–O from 2.79 to 1.45 Å. Of the host's other atoms, these have drawn apart: Hf–O from 2.14 to 3.00 Å.", "relaxation_is_a_rough_one_from_an_extended_curve_in": "HSE06 and DD-r²SCAN", "relaxation_energy_eV": {"HSE06": 3.04, "DD-r²SCAN": 3.18, "HISS": 3.83, "r²SCAN": 1.62}, "phonon_energy_meV": {"HSE06": 89, "DD-r²SCAN": 88, "HISS": 97, "r²SCAN": 78}, "Huang_Rhys_factor": {"HSE06": 34.0, "DD-r²SCAN": 36.0, "HISS": 40.0, "r²SCAN": 21.0}}, {"charge": -1, "net_spin_μB": 1, "structure_in_HSE06": "One Be lies between the sites, with 3 O at 1.53 to 1.61 Å and 1 Hf at 2.79 Å. A 7-fold site of Hf is empty, 1.13 Å from the Be.", "relaxation_energy_eV": {"HSE06": 3.96, "DD-r²SCAN": 4.31, "HISS": 4.42, "r²SCAN": 3.79}, "phonon_energy_meV": {"HSE06": 32, "DD-r²SCAN": 32, "HISS": 33, "r²SCAN": 31}, "Huang_Rhys_factor": {"HSE06": 120.0, "DD-r²SCAN": 130.0, "HISS": 130.0, "r²SCAN": 120.0}}], "electron_capture": {"reaction": "Be_Hf(0) + e⁻ → Be_Hf(-1)", "centre": "neutral", "energy_released_eV": {"HSE06": 3.77, "DD-r²SCAN": 4.48, "HISS": 4.15, "r²SCAN": 3.64}, "barrier_rests_on_an_extended_curve_in": "HSE06, DD-r²SCAN, HISS and r²SCAN", "barrier_on_the_curves_eV": {"HSE06": 0.02, "DD-r²SCAN": 0.0, "HISS": 0.04, "r²SCAN": 0.01}, "Marcus's_barrier_eV": {"HSE06": 0.01, "DD-r²SCAN": 0.04, "HISS": 0.0}, "emitted_light_eV": {"DD-r²SCAN": 0.17}, "doubts_on_the_cross_section": "In HSE06 and HISS the curves cross close to the minimum at which the coupling was taken, where a coupling that is linear in the move vanishes, so the cross-section may be off tenfold or more, mostly by being too small. The coupling was taken at a minimum beyond the stretch over which the curves follow one orbital, so it may be another orbital's.", "direct_multiphonon_cross_section_at_300_K_cm²": {"HSE06": 3.7e-17, "HISS": 3.3e-17}, "its_range_among_the_hybrids_in_decades": 0.0, "in_HSE06": {"coupling_eV_per_u½Å": 0.031, "coupling_taken_at": "Be_Hf(0)", "Sommerfeld_factor_at_300_K": 1.0, "coefficient_at_300_K_cm³_per_s": 3.4e-10, "cross_section_cm²": {"150 K": 5.1e-17, "450 K": 3.1e-17}, "its_activation_energy_near_300_K_eV": -0.01}}, "hole_capture": {"reaction": "Be_Hf(-1) + h⁺ → Be_Hf(0)", "centre": "attractive", "energy_released_eV": {"HSE06": 1.95, "DD-r²SCAN": 2.1, "HISS": 2.42, "r²SCAN": 0.95}, "barrier_rests_on_an_extended_curve_in": "r²SCAN", "Marcus's_barrier_eV": {"HSE06": 0.17, "DD-r²SCAN": 0.18, "HISS": 0.18}, "absorbed_light_that_frees_the_carrier_eV": {"DD-r²SCAN": 6.41}, "doubts_on_the_cross_section": "The coupling along the line is very weak, as it is where symmetry forbids it, so other vibrations, or a band just past the edge, may carry the capture. The coupling was taken at a minimum beyond the stretch over which the curves follow one orbital, so it may be another orbital's. An attractive centre often captures much faster through its hydrogen-like states.", "direct_multiphonon_cross_section_at_300_K_cm²": {"HSE06": 1.1e-23, "DD-r²SCAN": 7.8e-24, "HISS": "under 1e-24", "r²SCAN": 3e-24}, "in_HSE06": {"coupling_eV_per_u½Å": 0.0023, "coupling_taken_at": "Be_Hf(0)", "Sommerfeld_factor_at_300_K": 15.0, "coefficient_at_300_K_cm³_per_s": 7.3e-17, "cross_section_cm²": {"150 K": "under 1e-24", "450 K": 4.2e-21}, "its_activation_energy_near_300_K_eV": 0.45}}, "agreement_between_methods": {"the_level_lies": {"in the gap's lower half": "HSE06, DD-r²SCAN, HISS and r²SCAN"}, "the_lower_barrier_on_the_curves_is": {"the electron's": "HSE06, DD-r²SCAN, HISS and r²SCAN"}, "the_electron's_capture_is": {"not inverted": "HSE06, HISS and r²SCAN", "inverted": "DD-r²SCAN"}, "the_hole's_capture_is": {"not inverted": "HSE06, DD-r²SCAN, HISS and r²SCAN"}, "range_of_λ_among_the_hybrids_as_percent_of_its_mean": 16}, "atoms_in_HSE06": {"orbital_that_takes_the_carrier": "By Löwdin's projections at x = 0.5 and one k-point, which can make like atoms differ, it has 47% on O4 (mostly p) and 31% on O5 (mostly p), and 3% on the half of the atoms that is furthest from the defect.", "bonds_and_near_distances_that_change_most_Å_from_0_to_-1": ["O5–O4 1.447 → 2.871", "Hf3–O4 3.012 → 3.826", "Hf4–O4 3.000 → 2.187", "Hf3–O5 2.171 → 1.948", "Hf2–O5 2.164 → 1.947", "Hf2–O9 2.091 → 2.223"], "columns": "atom | place at x = 0, in Å from the defect's middle | move to x = 1, in Å | moments at x = 0 and 1, in μB | Bader charges likewise", "nearest_atoms": ["Be1 | 0.05 -0.58 0.02 | 0.00 0.04 0.01 | 0.00 0.00 | 1.76 1.76", "O1 | 1.55 -0.65 0.32 | 0.00 0.02 -0.02 | 0.00 0.00 | -1.49 -1.49", "O2 | -0.65 -0.94 -1.35 | 0.00 0.01 0.00 | 0.00 0.00 | -1.52 -1.51", "O3 | -1.03 -0.98 1.14 | -0.01 -0.02 -0.01 | 0.00 0.00 | -1.51 -1.51", "O4 | 1.08 2.08 0.09 | 0.12 -0.09 -0.88 | 0.00 0.83 | -0.71 -0.78", "O5 | 0.97 1.63 1.46 | -0.25 -0.32 0.50 | 0.00 0.02 | -0.77 -1.30", "O6 | -1.74 1.80 1.11 | -0.05 0.00 -0.02 | 0.00 0.00 | -1.37 -1.37", "O7 | -1.20 1.74 -1.77 | -0.07 0.01 -0.02 | 0.00 0.01 | -1.36 -1.36", "Hf1 | -2.28 -2.01 -0.45 | 0.01 0.00 0.00 | 0.00 0.00 | 2.77 2.76", "Hf2 | 2.41 0.14 2.08 | -0.11 0.05 0.03 | 0.00 0.00 | 2.78 2.77", "Hf3 | -0.53 2.78 2.54 | 0.03 -0.07 0.03 | 0.00 0.00 | 2.78 2.75", "Hf4 | 0.28 2.77 -2.71 | 0.06 -0.03 0.06 | 0.00 0.01 | 2.75 2.76", "O8 | 1.53 1.24 -3.29 | 0.04 0.00 -0.03 | 0.00 0.04 | -1.37 -1.34", "Hf5 | 2.85 3.17 -0.35 | 0.06 0.04 -0.12 | 0.00 0.01 | 2.76 2.75", "O9 | 3.94 -0.95 1.17 | 0.01 0.00 -0.02 | 0.00 0.00 | -1.40 -1.42", "O10 | 0.36 1.92 4.26 | -0.12 0.20 0.27 | 0.00 0.00 | -1.37 -1.36"]}, "curves_in_HSE06": {"columns": "x | Q in u½Å | the cell's energy in eV above its own minimum, of Be_Hf(0) | of Be_Hf(-1). Brackets mark a point that the curve leaves out, as one charge's electrons are changing their state there or before it, and a dash one that wasn't obtained.", "points": ["-0.23 | -1.39 | 2.664 | –", "-0.18 | -1.10 | 1.450 | –", "-0.13 | -0.78 | 0.626 | –", "-0.09 | -0.56 | 0.286 | (4.253)", "0.00 | 0.00 | 0.000 | (3.680)", "0.12 | 0.76 | 0.311 | 2.594", "0.25 | 1.53 | 0.927 | 1.646", "0.38 | 2.29 | 1.574 | 1.065", "0.50 | 3.05 | 2.119 | 0.721", "0.62 | 3.82 | 2.443 | 0.483", "0.75 | 4.58 | 2.590 | 0.252", "0.88 | 5.35 | 2.649 | 0.067", "1.00 | 6.11 | (2.690) | 0.000", "1.18 | 7.22 | (2.826) | 0.156", "1.35 | 8.26 | – | 0.631", "1.51 | 9.23 | – | 1.430", "1.67 | 10.19 | – | 2.631"]}, "host_crystal": {"primitive_cell_Å": ["5.1136 0.0000 -0.0068", "0.0000 5.1816 0.0000", "-0.8647 0.0000 5.2237"], "supercell_matrix": [[-1, 2, -1], [1, 2, 1], [2, -1, -1]], "nearest_image_Å": 12.4, "means_over_directions_in_r²SCAN": {"optical_permittivity": 4.55, "static_permittivity": 17.6, "mean_longitudinal_optical_phonon_meV": 83}, "masses_of_one_band_and_valley_in_HSE06": {"electron": {"density_of_states": 1.6, "harmonic_mean": 1.3}, "hole": {"density_of_states": 3.1, "harmonic_mean": 2.7}}}, "notes_on_the_results": {"notes_with_values_in_HSE06_unless_they_name_another_method": ["In Be_Hf(0), Be has left its site.", "The search for starts, in HSE06 or r²SCAN, met a state a little under its own lowest Be_Hf(0), at this charge or another, in which the host had rearranged further or another defect had formed. That state wasn't taken as a start.", "At the other charge's structure Be_Hf(0) has a lower electronic state than the one whose values are given: by 1.64 eV in HISS (net spin 2 μB) and 0.49 eV in r²SCAN (net spin 2 μB).", "This Be_Hf(-1) lies 0.27 eV above the lowest that was found at that charge, and so is metastable. The level between the two charges' lowest states is at 1.68 eV from the valence band's edge.", "In Be_Hf(-1), Be has left its site.", "Be_Hf(-1) is never the lowest charge (a negative U), by at least 0.36 eV: 0 and -2 are equal at 1.33 eV from the valence band's edge.", "In HSE06, DD-r²SCAN, HISS and r²SCAN the carrier changes its orbital on the defect between the minima. The curves keep to one orbital, so barriers beyond that change are less sure.", "In HSE06, DD-r²SCAN and HISS an atom moves by over 0.6 Å, so one straight vibration describes the change only roughly.", "In r²SCAN the relaxation energy of Be_Hf(0) is from a calculated point that the curves leave out, where the carrier has partly spread. The extended curve passes above it, at 2.05 eV, since the spreading lowers that point and the extension can overshoot, so the hole's barrier is rough.", "In r²SCAN a curve has a hump between the minima, so the straight line is a poor path, and its barriers, phonon energies and cross-sections may be far off."]}, "run_times": ["HSE06 relaxation and search for lower electronic states in our DFT code, 4 runs (144 atoms): 29 to 68 s each on one H100.", "HSE06 in our DFT code: both charges' relaxations, the points of both curves, and the searches for lower electronic states (144 atoms): 376 s on one H100.", "HSE06 relaxation of the perfect supercell, and band edges in the primitive cell, in our DFT code (144 atoms): 19 s on one H200.", "HSE06 electron–phonon couplings with the band edges in our DFT code (144 atoms): 70 s on one H100.", "DD-r²SCAN in our DFT code: both charges' relaxations, the points of both curves, and the searches for lower electronic states (144 atoms): 452 s on one H100.", "DD-r²SCAN relaxation of the perfect supercell, and band edges in the primitive cell, in our DFT code (144 atoms): 17 s on one H200.", "HISS in our DFT code: both charges' relaxations, the points of both curves, and the searches for lower electronic states (144 atoms): 666 s on one H100.", "HISS relaxation of the perfect supercell, and band edges in the primitive cell, in our DFT code (144 atoms): 49 s on one H200.", "r²SCAN in our DFT code: both charges' relaxations, the points of both curves, and the searches for lower electronic states (144 atoms): 950 s on 32 vCPUs (AMD EPYC).", "r²SCAN relaxation of the perfect supercell, and band edges in the primitive cell, in our DFT code (144 atoms): 20 s on 32 vCPUs (AMD EPYC)."]}